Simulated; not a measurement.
{"formula": "Ca2Pt3Al9", "space_group": "C2/c", "property": "electric field gradients and quadrupole couplings", "method": {"name": "r²SCAN", "program": "dft", "known_error": "These runs use's own PAW data, which differ from the ground state's."}, "notes": ["The gradients are for atoms at rest. Vzz is the tensor's principal value of largest size. A coupling is the size of eQVzz/h, for the isotope's tabulated quadrupole moment Q (Stone, IAEA, INDC(NDS)-0833, 2021). A site's number counts its element's sites in the structure's order.", "Spin–orbit coupling is left out, which can move the gradients at and beside Pt. In our tests it moved some heavy elements' by next to nothing, and Bi's in Bi₂Se₃ by over half."], "caution": "Some of these results are doubtful; see the notes after them.", "values": {"sites": {"Ca": {"Vzz_1e21_V_per_m2": 0.18, "asymmetry": 0.71, "isotope": "43Ca", "quadrupole_coupling_size_MHz": 0.173, "highest_NQR_line_MHz": 0.035}, "Pt1": {"Vzz_1e21_V_per_m2": 3.02, "asymmetry": 0.35, "Vzz_axis": "towards a neighbouring Al"}, "Pt2": {"Vzz_1e21_V_per_m2": 2.74, "asymmetry": 0.2, "Vzz_axis": "at 15° to its shortest bond (to Al)"}, "Al1": {"Vzz_1e21_V_per_m2": 1.6, "asymmetry": 0.75, "isotope": "27Al", "quadrupole_coupling_size_MHz": 5.66, "highest_NQR_line_MHz": 1.56}, "Al2": {"Vzz_1e21_V_per_m2": 2.09, "asymmetry": 0.18, "isotope": "27Al", "quadrupole_coupling_size_MHz": 7.4, "highest_NQR_line_MHz": 2.21}, "Al3": {"Vzz_1e21_V_per_m2": 1.54, "asymmetry": 0.77, "isotope": "27Al", "quadrupole_coupling_size_MHz": 5.44, "highest_NQR_line_MHz": 1.5}, "Al4": {"Vzz_1e21_V_per_m2": 3.37, "asymmetry": 0.09, "isotope": "27Al", "quadrupole_coupling_size_MHz": 11.9, "highest_NQR_line_MHz": 3.58}, "Al5": {"Vzz_1e21_V_per_m2": 2.01, "asymmetry": 0.14, "isotope": "27Al", "quadrupole_coupling_size_MHz": 7.12, "highest_NQR_line_MHz": 2.13}}}, "structure": {"cell": {"a": 13.183, "b": 7.578, "c": 10.459, "beta": 114.84}, "sites": [["Ca", "8f", 0.1683, 0.0833, 0.2496], ["Pt", "4c", 0.25, 0.25, 0], ["Pt", "8f", 0.0855, 0.2436, 0.5004], ["Al", "4e", 0, 0.375, 0.25], ["Al", "8f", 0.0587, 0.0838, 0.9247], ["Al", "8f", 0.1025, 0.317, 0.7482], ["Al", "8f", 0.1027, 0.4158, 0.0589], ["Al", "8f", 0.225, 0.4169, 0.4269]], "relaxed_in": "r²SCAN", "starting_structure": "a calculated one from the Alexandria database"}, "ground_state": {"method": "r²SCAN", "program": "dft", "energy_above_hull_meV_per_atom": 0, "magnetic_order": "none"}, "notes_on_the_results": {"notes": ["At Pt1, a coarser mesh of k-points changes the gradient by 22%.", "At Pt2, a coarser mesh of k-points changes the gradient by 19%.", "By Löwdin's projections in the DFT code, Pt1's d orbitals hold 8.97 electrons, and dxy + dx²−y² − (dxz + dyz)/2 − dz² is +0.02, with z along the axis of Vzz; Pt2's d orbitals hold 8.97 electrons, and dxy + dx²−y² − (dxz + dyz)/2 − dz² is 0.00, with z along the axis of Vzz. These counts move charge from anions to cations, so they compare only between sites with like neighbours, and to about 0.03 electron. A positive imbalance makes Vzz more positive, but uneven p orbitals, which aren't counted, often outweigh it.", "The gradient at Pt1 and Pt2 is what is left of large parts that cancel.", "At Ca, Al1, Al2, Al3, Al4 and Al5, a coarser mesh of k-points may change the gradient by up to a quarter, or by 0.04 × 10²¹ V/m² where it is small.", "We haven't compared a gradient at Pt1 and Pt2 with measurement, so the known error doesn't cover it."]}, "run_times": {"this_property": ["r²SCAN single point with electric field gradients (28 atoms, 240 k-points): 2.8 min on 4 vCPUs (Intel Xeon).", "r²SCAN single point with electric field gradients on a coarser k-mesh as a check (28 atoms, 144 k-points): 93 s on 4 vCPUs (Intel Xeon).", "r²SCAN single point (28 atoms, 192 k-points): 39 s on 16 vCPUs (Intel Xeon).", "Together these used 28 vCPU-minutes."]}}